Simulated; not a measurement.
{"formula": "C16H8O10V2", "space_group": "I4_122", "property": "relaxed structure and formation energy", "method": {"name": "r²SCAN+rVV10", "program": "dft", "known_error": "On molecular and organic crystals with hydrogen in our tests, none with a Hubbard U, it put 14 formation energies 0.1 eV per atom below their measured enthalpies, and made volumes 5% too small, on average. Its competing phases and elements may have used any of our builds. Put on one zero, their energies agreed within 0.13 meV per atom in nine of ten, but about one magnetic run in fifty ended in another state."}, "notes": ["The hull is built from a list of measured and predicted phases of these elements, in the same method. Most of those were relaxed by a learned potential and then loosely by DFT, which in a few left the potential's cell as it was.", "In our tests the cohesive energies of 22 transition metals missed by 0.4 eV per atom on average, and a compound carries its elements' errors in proportion.", "The formation energy leaves out zero-point energy, which matters with so much hydrogen.", "An organic compound can lie far above the hull and still keep, since its bonds change only over high barriers.", "The groups are judged by their atoms' distances, and leave out bonds to metals.", "A label such as H1 counts that element's sites, in the structure's order.", "The formation energy is relative to bcc V, H₂ molecules, graphite and O₂ molecules.", "Our list of phases has no other structure of this formula, so none was compared.", "Without a U, the gap in r²SCAN+rVV10 of a compound with moments on an open d shell can be several times too narrow.", "r²SCAN+rVV10 can choose the wrong magnetic order, or give one to a crystal that really has none."], "structure": {"cell": {"a": 15.106, "c": 12.076}, "sites": [["V", "8e", 0.1896, 0.8104, 0], ["H", "8c", 0, 0, 0.1165], ["H", "8f", 0.6874, 0.25, 0.125], ["H", "16g", 0.0664, 0.6258, 0.8276], ["C", "8c", 0, 0, 0.2061], ["C", "8c", 0, 0, 0.439], ["C", "16g", 0.0382, 0.5695, 0.8703], ["C", "16g", 0.0403, 0.5684, 0.9856], ["C", "16g", 0.0886, 0.64, 0.0449], ["O", "8f", 0.7512, 0.25, 0.125], ["O", "16g", 0.103, 0.7108, -0.0078], ["O", "16g", 0.1138, 0.6234, 0.1423]], "relaxed_in": "r²SCAN+rVV10", "before_relaxation": {"source": "a measured one from the Crystallography Open Database", "space_group": "I4_122", "cell": {"a": 15.121, "c": 12.068}, "sites": [["V", "8e", 0.183, 0.817, 0], ["H", "8c", 0, 0, 0.118], ["H", "8f", 0.6848, 0.25, 0.125], ["H", "16g", 0.0714, 0.6203, 0.8283], ["C", "8c", 0, 0, 0.205], ["C", "8c", 0, 0, 0.436], ["C", "16g", 0.0408, 0.5686, 0.8718], ["C", "16g", 0.0408, 0.5686, 0.9873], ["C", "16g", 0.0886, 0.6366, 0.0472], ["O", "8f", 0.7492, 0.25, 0.125], ["O", "16g", 0.1054, 0.7086, 0.0013], ["O", "16g", 0.1129, 0.6228, 0.1446]]}}, "values": {"formation_energy_eV_per_atom": -0.745, "energy_above_hull_meV_per_atom": 175, "cohesive_energy_eV_per_atom": 5.76, "band_gap_eV": 1.01, "gap_is_direct": true, "least_direct_gap_eV": 1.01, "density_g_per_cm3": 1.11, "volume_Å3_per_atom": 19.14, "magnetic_order": "antiferromagnetic", "kind_of_order_is_decided_in_this_method": true, "net_moment_μB_per_formula_unit": 0.0, "covalent_groups_of_non_metals_per_formula_unit": {"C16H6O8": 1, "OH": 2}, "dimensions_of_bonding": 3, "is_polar": false, "nearest_neighbours_Å": {"H–O": 0.96, "H–C": 1.08, "C–O": 1.26, "C–C": 1.39, "V–O": 1.98}, "neighbours": {"V": "6 O (2 at 1.98 and 4 at 2.00 Å) [VO₆ octahedron, angles 81 to 100°]", "H1 and H3": "1 C at 1.08 Å", "H2": "1 O at 0.96 Å", "C1 and C3": "1 H at 1.08 Å and 2 C at 1.39 Å (C–C–C 119 to 121°)", "C2 and C4": "3 C at 1.39 to 1.49 Å", "C5": "2 O at 1.26 Å (126° apart) and 1 C at 1.49 Å", "O1": "1 H at 0.96 Å and 2 V at 1.98 Å (V–O–V 126°)", "O2 and O3": "1 C at 1.26 Å and 1 V at 2.00 Å (C–O–V 133 to 137°)"}, "shortest_distances_of_other_pairs_Å": {"V–V": 3.53}, "lowest_mixture_of_other_formulas": [{"formula": "C", "share_of_atoms": 0.412}, {"formula": "H2O", "space_group": "R-3", "share_of_atoms": 0.306, "formation_energy_eV_per_atom": -1.067, "structure_is_from": "the Materials Project"}, {"formula": "V3O5(OH)", "space_group": "P2_1/c", "share_of_atoms": 0.185, "formation_energy_eV_per_atom": -2.485, "structure_is_by_analogy": true}, {"formula": "CO2", "space_group": "Pa-3", "share_of_atoms": 0.097, "formation_energy_eV_per_atom": -1.384, "structure_is_from": "the Materials Project"}], "energy_above_that_mixture_meV_per_atom": 175}, "measured": ["Measured at 7 K: a = 15.121 Å and c = 12.068 Å (Han et al., Journal of the American Chemical Society, 2021; COD 4135627). The relaxed volume is 0.1% smaller. In the measured cell, the relaxed fractional coordinates put every atom within 0.15 Å of its measured place."], "notes_on_the_results": {"notes": ["DFT reaches this structure both by itself and after a learned potential has taken the relaxation's first steps. No distortion of lower symmetry was looked for, except any that an order of spins or orbitals brings, so the crystal may be unstable against one.", "Through its 6 O, V shares corners with 2 V (V–O–V 126°). That count leaves out C.", "The band gap is direct, at the zone-boundary point k = (0.5, 0.5, 0). The conduction bands are as low at Γ, to within 0.01 eV. Here k is in the reciprocal axes of the conventional cell."]}, "run_times": {"relaxation_and_ground_state": ["The learned potential PET-OMat, first guess at the structure, which DFT may not use (72 atoms): 25 s on 4 vCPUs (AMD EPYC).", "r²SCAN+rVV10 single point, 13 runs: from 16 s (72 atoms, 3×3×3 k-mesh, light settings) to 70 s (144 atoms, 12 k-points, spin-polarised, light settings) on 16 vCPUs (AMD EPYC), summing to 9.9 min.", "r²SCAN+rVV10 relaxation, 3 runs (72 atoms, spin-polarised): from 44 s (2×2×2 k-mesh, 6 steps) to 95 s (3×3×3 k-mesh, 8 steps) on 16 vCPUs (AMD EPYC), summing to 3.1 min.", "r²SCAN+rVV10 single point, 2 runs (spin-polarised, light settings): 2.5 min (72 atoms, 3×3×3 k-mesh) and 5.7 min (144 atoms, 12 k-points) on 16 vCPUs (AMD EPYC).", "r²SCAN+rVV10 single point with band energies, 2 runs (72 atoms, 3×3×3 k-mesh, spin-polarised): 1.9 min (bands at 28 k-points) and 2.6 min (bands at 37 k-points) on 16 vCPUs (AMD EPYC).", "Together these used 6.9 vCPU-hours."]}}